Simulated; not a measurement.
{"formula": "TaW", "space_group": "Fd-3m", "property": "Raman spectrum", "method": {"name": "harmonic modes at Γ, from force constants by perturbation theory in r²SCAN", "program": "The DFT code, with our own scripts for the modes and their symmetries", "known_error": "In our tests on 8 metals, half of 23 measured Raman lines were met within 2.1%, but three were 13 to 15% off."}, "notes": ["The lines' areas aren't calculated.", "The k-points can move a metal's low modes far: in our tests a denser mesh raised one by half in one metal, and made a large imaginary one real in another.", "The values leave out spin–orbit coupling."], "caution": "Some of these results are doubtful; see the notes after them.", "values": {"lines_allowed_by_symmetry": 2, "strongest_line_cm-1": null, "strongest_line_percent_of_area": null, "strongest_line_efficiency_1e-9_per_cm_per_sr": null, "total_efficiency_1e-9_per_cm_per_sr": null, "lines": [{"frequency_cm-1": 165, "symmetry": "T2g", "kinetic_energy_and_motion": "W 71%, Ta 29%"}, {"frequency_cm-1": 198, "symmetry": "T2g", "kinetic_energy_and_motion": "Ta 71%, W 29%"}], "optical_modes_by_where_symmetry_allows_them": {"Raman": "2T2g", "infrared": "T1u"}}, "structure": {"origin_choice": 2, "cell": {"a": 6.449}, "sites": [["Ta", "8a", 0.125, 0.125, 0.125], ["W", "8b", 0.375, 0.375, 0.375]], "relaxed_in": "r²SCAN", "starting_structure": "an ordered model of a disordered alloy, made by putting other elements into a structure from the Materials Project or the Crystallography Open Database and relaxing it with the learned potential PET-OMat"}, "ground_state": {"method": "r²SCAN", "program": "dft", "energy_above_hull_meV_per_atom": 39, "magnetic_order": "none"}, "notes_on_the_results": {"notes": ["In r²SCAN the crystal has no gap, so any laser would be in resonance.", "A separate calculation of its harmonic spectrum, by frozen waves, found no imaginary mode at its own wavevectors.", "The remaining notes are on the crystal's structure and ground state.", "The crystal lies 39 meV per atom above another structure of this formula, one from OQMD in space group Imma."]}, "run_times": {"this_property": ["r²SCAN DFPT Γ-point phonons with their ground state (4 atoms, 15×15×15 k-mesh): 62 s on 16 vCPUs (AMD EPYC)."]}}